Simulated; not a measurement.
{"formula": "SnF4", "space_group": "I4/mmm", "property": "point defect", "of": {"defect": "interstitial H"}, "method": {"name": "r²SCAN+rVV10 supercell at one k-point, searched from several starting structures in PBEsol, corrected for its size, and set against HSE06's band edges", "program": "VASP 6.6.1, with our DFT code for the band edges and the permittivity, and pydefect 0.10.1 for the correction", "known_error": "This sort of defect wasn't checked systematically, but donors' levels deeper than 0.1 eV were 0.4 eV from measured ones on average, and anion vacancies' 0.6 eV; formation energies were 0.5 eV off for Schottky and Frenkel pairs, nearly all in halides, and a like calculation of neutral oxygen vacancies was 0.8 eV off."}, "notes": ["Charges from +1 to −1 were calculated, in a supercell of 80 atoms whose images lie 11.2 Å apart. There, at one mean-value k-point, away from Γ, VASP relaxed twelve defect structures with PBEsol, and then, with r²SCAN+rVV10, the best at each charge that the defect held. A relaxation stops, often at its first step in the second functional, once it is predicted to gain under 4 meV more in the first or 8 meV in the second, and that gain is counted. One that runs out of steps may have up to 50 meV left. The size correction (after Kumagai and Oba) uses a static permittivity of 4.0 to 10.5 by axis.", "Only its likeliest places were calculated, so a lower one may have been missed. Only the nearest neighbours are listed, so longer bonds may be left out.", "The remaining notes are on the crystal's structure and ground state.", "The gap of a halide in r²SCAN+rVV10 is typically 25 to 35% too narrow, by our tests."], "caution": "Some of these results are doubtful; see the notes after them.", "values": {"stable_charges": null, "transition_levels": null, "formation_energy_with_fermi_level_at_valence_band_top_eV": null, "formation_energy_with_fermi_level_in_mid_gap_eV": null}, "structure": {"cell": {"a": 4.062, "c": 7.67}, "sites": [["Sn", "2a", 0, 0, 0], ["F", "4c", 0, 0.5, 0], ["F", "4e", 0, 0, 0.2462]], "relaxed_in": "r²SCAN+rVV10", "starting_structure": "a measured one from the Crystallography Open Database"}, "ground_state": {"method": "r²SCAN+rVV10", "program": "our DFT code", "energy_above_hull_meV_per_atom": 0, "magnetic_order": "none"}, "notes_on_the_results": {"notes": ["The band edges are HSE06's, by our DFT code, 5.7 eV apart. Aligned by the mean electrostatic potential, HSE06's valence-band top lies 1.13 eV below r²SCAN+rVV10's, and its conduction-band bottom 0.36 eV above r²SCAN+rVV10's, whose gap is 4.18 eV with the supercell's settings. These values leave out spin–orbit coupling, which hardly changes the ground state's gap. Unless it is said below, a deep level stays put while those edges move, so its depth changes by that edge's shift.", "The defect's levels aren't settled, since at a charge of −1 the whole cell rearranged. Started from the same rearrangement, the perfect supercell gains nothing that matters in PBEsol, so the rearrangement is the defect's own, and reaches too far for this cell.", "The study goes on without counting those runs of the defect, so none of the numbers below is settled. That leaves no calculated state at a charge of −1, though one there may be stable. It may lie far lower, so any formation energy below may be far too high, and any charge beyond those that were calculated is a guess. As the Fermi level rises through the gap, the defect's charge goes from +1 to 0. (+1/0) lies 4.34 eV above the valence-band top and 1.33 eV below the conduction-band bottom: its electron traps itself on a single Sn (one with 6 F neighbours). That comes from the closed shell's own orbital, counted from the band edge, which avoids the self-interaction that spreads such a carrier. This level moves with that edge, so HSE06's shift is no part of its depth. In our tests an electron that spreads this far over its neighbours came out up to 1 eV deeper than in HSE06, where that charge often wasn't stable.", "At a charge of +1, it has 2 F at 1.15 Å. At a charge of 0 the defect has the trapped electron. 47% of its orbital is on one Sn, with 12% on one F nearby. The Sn's 6 bonds to F, of 1.89 to 2.04 Å, lengthen by between 0.09 and 0.28 Å. The Sn moves 0.21 Å relative to those neighbours. Another bond of 1.16 Å, between one F and one H, lengthens by 0.24 Å.", "Formation energy, not settled: −0.97 eV with the Fermi level in mid-gap (−3.80 eV at the valence-band top and 0.54 eV at the conduction-band bottom), under the conditions of growth that favour the defect most, with a chemical potential, counted from the element at 0 K, of −0.71 eV for H, in equilibrium with H₂ gas at 1000 K and 1 bar. Steam and other gaseous compounds are counted only as solids at 0 K, so in a crystal that hydrogen reduces easily the true energy is higher. Where the energy is below zero, the defect would form until it had moved the Fermi level. From H₂ gas at 1000 K and 1 bar, whatever else that would form, H⁺ costs −3.80 eV with the Fermi level at the valence-band top.", "At a charge of 0 the defect can capture a hole from the valence-band top, which frees 4.34 eV. Its luminescence isn't settled, since its levels aren't, so these numbers are only for information. The atoms then move, by 3.6 amu^½ Å in mass-weighted distance, and give 1.73 eV to phonons, so the emission peaks at 2.61 eV. Of that relaxation, 0.47 eV is the correction for the cell's size, mostly for the ions' polarisation beyond it. The motion and its forces are only those within the cell. By the forces that set off that motion, the phonons' mean energy is 69 meV, and so the Huang–Rhys factor is 25. That makes the band 0.81 eV wide at half its height in the cold, and 0.87 eV at 300 K. The two states' parabolas cross 0.99 eV up, which is the classical barrier to capture without light. Any error in HSE06's gap passes into these energies.", "At a charge of −1 at least one starting structure didn't settle, or rearranged the whole cell, and is left out.", "These further numbers aren't settled. A state at a charge of −1 isn't counted, since the whole cell rearranged. If it is counted, then by r²SCAN+rVV10's own states, at +1 and −1, without the trapped one, (+1/−1) lies 0.83 eV below the conduction-band bottom.", "The remaining notes are on the crystal's structure and ground state.", "Learned potentials relaxed some other structures of this formula and put them higher, and DFT didn't calculate them, so one may still be lower."]}, "run_times": {"this_property": ["Our DFT code, r²SCAN single point, 2 runs (5 atoms): 4 s (128 k-points) and 6 s (600 k-points) on 4 vCPUs (AMD EPYC).", "Our DFT code, r²SCAN single point with band energies, 3 runs (5 atoms): from 4 s (7×7×7 k-mesh, bands at 4 k-points) to 7 s (128 k-points, bands at 90 k-points) on 4 vCPUs (AMD EPYC), summing to 16 s.", "Our DFT code, HSE06 single point with band energies (5 atoms, 75 k-points, bands at 1 k-point): 8 s on 16 vCPUs (AMD EPYC).", "Our DFT code, r²SCAN DFPT Γ-point phonons, permittivity and Born charges with their ground state (5 atoms, 128 k-points, further k-points of its own for the field's response): 15 s on 4 vCPUs (AMD EPYC).", "pydefect, finite-size charge corrections, 16 runs: 2 to 3 s each on 4 vCPUs, summing to 44 s.", "Its runs, timed or not, include those on the perfect crystal, and any on an element, but not those behind its hull of competing phases."]}}